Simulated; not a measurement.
{"formula": "FeTa3(PO4)6", "space_group": "R3", "property": "surface energy and band edges", "of": {"face": "(1 0 -1 1)", "terminations": ["O, with FeO at 0.55 Å, PO at 1.26 Å and O at 1.48 Å beneath it as cut", "O, with PO at 1.30 Å and O at 1.53 Å beneath it as cut"]}, "method": {"name": "r²SCAN+U (U = 2.5 eV on Fe) on a slab", "program": "dft"}, "notes": ["The cut isn't flat, but goes round some atoms.", "The cut breaks 4.4 Fe–O (1.98 to 2.01 Å) and 4.4 Ta–O (1.94 to 1.98 Å) bonds per nm², for the two new faces together.", "The slab's two sides differ, so its energy and stress are their means, and any pair of numbers is in the order of the terminations.", "With a U, the d or f electrons at a face may have several states, and no other was sought.", "The slab is bare and stoichiometric. A learned potential (PET-OMat) chose its cut.", "The values leave out spin–orbit coupling.", "The remaining notes are on the crystal's structure and ground state.", "In our tests on oxides, the gap in r²SCAN with a U missed measured ones by 0.5 eV on average, and was about as often too wide as too narrow.", "r²SCAN+U can choose the wrong magnetic order, or give one to a crystal that really has none."], "caution": "Some of these results are doubtful; see the notes after them.", "structure": {"cell": {"a": 8.631, "c": 22.273}, "sites": [["Fe", "3a", 0, 0, 0.001], ["Ta", "3a", 0, 0, 0.2174], ["Ta", "3a", 0, 0, 0.5004], ["Ta", "3a", 0, 0, 0.7157], ["P", "9b", 0.0029, 0.2803, 0.1065], ["P", "9b", 0.0039, 0.717, 0.6092], ["O", "9b", 0.0119, 0.8229, 0.5525], ["O", "9b", 0.0169, 0.824, 0.2669], ["O", "9b", 0.0473, 0.2086, 0.7636], ["O", "9b", 0.0537, 0.21, 0.0534], ["O", "9b", 0.1512, 0.4749, 0.1185], ["O", "9b", 0.1756, 0.7179, 0.6171], ["O", "9b", 0.1614, 0.4717, 0.8309], ["O", "9b", 0.1753, 0.711, 0.3296]], "relaxed_in": "r²SCAN+U (U = 2.5 eV on Fe)", "starting_structure": "a guess, made by putting other elements into another crystal's structure, and relaxing or resizing it with learned potentials", "slab": {"atoms": 102, "thickness_A": 21.3, "surface_cell": {"a": 8.63, "b": 8.94, "gamma": 118.9}}}, "values": {"mean_surface_energy_J_per_m2": null, "ionisation_energy_eV": null, "electron_affinity_eV": null}, "ground_state": {"method": "r²SCAN+U", "program": "dft", "energy_above_hull_meV_per_atom": 0, "magnetic_order": "ferromagnetic", "kind_of_order_is_decided_in_this_method": false}, "notes_on_the_results": {"notes": ["As cut, the slab has an electric field inside, from a polar cut or from charge that passes between its sides, and it wasn't relaxed. Another termination of this face needn't have one. Such a field tilts a slab's levels, and makes its energy depend on its thickness. So its figures are unreliable, and none is given as a value.", "The remaining notes are on the crystal's structure and ground state.", "The magnetic order is undecided, since the lowest states are too close to rank with confidence. The spins lie 8.6 Å or more apart and hardly couple, so they would be paramagnetic at all but the lowest temperatures."], "on_the_method": {"known_error": "None applies, since it gives no value."}}, "run_times": {"this_property": ["The learned potential PET-OMat, first guess at the structure, which DFT may not use (34 atoms): 11 s on 4 vCPUs (Intel Xeon).", "The learned potential PET-OMat, screening and relaxations of candidate slabs, 7 runs: from 8 s (at most 96 atoms) to 16 min (at most 200 atoms, 11 faces) on 16 vCPUs (AMD EPYC), summing to 33 min.", "r²SCAN+U single point, 26 runs (spin-polarised): from 37 s (34 atoms, 36 k-points) to 44 min (102 atoms, 49 k-points, cell with vacuum) on 16 vCPUs (Intel Xeon), summing to 5.8 h.", "r²SCAN+U single point, 4 runs (170 atoms, 35 k-points, spin-polarised, cell with vacuum): 32 to 55 min each on 32 vCPUs (Intel Xeon), summing to 2.7 h.", "r²SCAN+U relaxation in a fixed cell, 7 runs (spin-polarised, cell with vacuum): from 3.7 min (68 atoms, 4 k-points, 11 steps) to 28 min (102 atoms, 25 k-points, 8 steps) on 16 vCPUs (Intel Xeon), summing to 1.8 h.", "r²SCAN+U relaxation in a fixed cell (170 atoms, 15 k-points, spin-polarised, cell with vacuum, 8 steps): 27 min on 32 vCPUs (Intel Xeon).", "r²SCAN+U single point with band energies, 2 runs (spin-polarised, cell with vacuum): 31 min (170 atoms, 12 k-points, bands at 17 k-points) and 32 min (102 atoms, 49 k-points, bands at 20 k-points) on 16 vCPUs (Intel Xeon).", "r²SCAN+U single point with band energies (34 atoms, 16 k-points, bands at 1 k-point, spin-polarised): 39 s on 4 vCPUs (Intel Xeon).", "r²SCAN+U single point with band energies (170 atoms, 35 k-points, bands at 17 k-points, spin-polarised, cell with vacuum): 42 min on 32 vCPUs (Intel Xeon).", "HSE06 single point with band energies (34 atoms, 16 k-points, bands at 3 k-points, spin-polarised): 3.8 min on 16 vCPUs (Intel Xeon).", "HSE06 single point, 2 runs (spin-polarised, cell with vacuum): 13 min (102 atoms, 4 k-points) and 18 min (68 atoms, 9 k-points) on 16 vCPUs (Intel Xeon).", "HSE06 single point (102 atoms, 6 k-points, spin-polarised, cell with vacuum): 19 min on 32 vCPUs (Intel Xeon).", "Together these used 290 vCPU-hours.", "These runs were for 6 cuts of its faces together."]}}